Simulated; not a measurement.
{"formula": "Ta12NbO33", "space_group": "C2", "property": "electric field gradients and quadrupole couplings", "method": {"name": "r²SCAN", "program": "dft", "known_error": "In our tests on 74 crystals, none a known magnet or with a U, 83 quadrupole couplings lay typically 10% from the measured ones, but small ones can be far off, and in four salts with nearly degenerate d orbitals Fe's Mössbauer splittings were mostly 1.6 to 3 times too large."}, "notes": ["The gradients are for atoms at rest. Vzz is the tensor's principal value of largest size. A coupling is the size of eQVzz/h, for the isotope's tabulated quadrupole moment Q (Stone, IAEA, INDC(NDS)-0833, 2021). A site's number counts its element's sites in the structure's order.", "Spin–orbit coupling is left out, which can move the gradients at and beside Ta. In our tests it moved some heavy elements' by next to nothing, and Bi's in Bi₂Se₃ by over half.", "The gradients are those of the magnetic state, whose order, uneven filling of the orbitals or slight distortion can give a site a gradient or an asymmetry that the structure's symmetry forbids. Where it makes a site's atoms differ, the largest is given. An NQR line leaves out the hyperfine field of that order, which would split it.", "The remaining notes are on the crystal's structure and ground state.", "Without a U, r²SCAN can turn an insulating oxide or halide with moments into a metal.", "r²SCAN can give a metal moments that are too large, or that the real one lacks, and can choose the wrong order."], "caution": "Some of these results are doubtful; see the notes after them.", "structure": {"cell": {"a": 22.361, "b": 3.836, "c": 17.788, "beta": 123.51}, "sites": [["Ta", "4c", 0.0377, 0.0048, 0.2887], ["Ta", "4c", 0.0846, 1, 0.6229], ["Ta", "4c", 0.1287, 0.5086, 0.2269], ["Ta", "4c", 0.1302, 0.9904, 0.9553], ["Ta", "4c", 0.2046, 1.0023, 0.5312], ["Ta", "4c", 0.2489, 0.4944, 0.134], ["Nb", "2a", 0, 0.2505, 0], ["O", "2b", 0, -0.0005, 0.5], ["O", "4c", 0.0235, 1.0029, 0.6729], ["O", "4c", 0.036, 0.5078, 0.1038], ["O", "4c", 0.0478, -0.001, 0.8423], ["O", "4c", 0.0516, 0.5043, 0.2727], ["O", "4c", 0.075, 0.9915, 0.0142], ["O", "4c", 0.083, 0.5001, 0.621], ["O", "4c", 0.108, 0.0061, 0.234], ["O", "4c", 0.1235, 0.0033, 0.4061], ["O", "4c", 0.1485, 1.0012, 0.5772], ["O", "4c", 0.151, 0.4931, 0.9913], ["O", "4c", 0.1723, 0.9967, 0.7493], ["O", "4c", 0.1821, 0.4998, 0.1771], ["O", "4c", 0.1957, 0.9954, 0.9185], ["O", "4c", 0.2061, 0.5041, 0.3491], ["O", "4c", 0.2221, 0.5027, 0.5198], ["O", "4c", 0.2254, 0.9948, 0.1025]], "relaxed_in": "r²SCAN", "starting_structure": "a guess, made by putting other elements into another crystal's structure, and relaxing or resizing it with learned potentials"}, "values": {"sites": {"Ta1": {"Vzz_1e21_V_per_m2": -17.7, "asymmetry": 0.14, "isotope": "181Ta", "quadrupole_coupling_size_MHz": 1356, "highest_NQR_line_MHz": 290}, "Ta2": {"Vzz_1e21_V_per_m2": -27.7, "asymmetry": 0.39, "isotope": "181Ta", "quadrupole_coupling_size_MHz": 2125, "highest_NQR_line_MHz": 448}, "Ta3": {"Vzz_1e21_V_per_m2": -25.1, "asymmetry": 0.2, "isotope": "181Ta", "quadrupole_coupling_size_MHz": 1927, "highest_NQR_line_MHz": 411}, "Ta4": {"Vzz_1e21_V_per_m2": -22.4, "asymmetry": 0.23, "isotope": "181Ta", "quadrupole_coupling_size_MHz": 1715, "highest_NQR_line_MHz": 365}, "Ta5": {"Vzz_1e21_V_per_m2": -25.7, "asymmetry": 0.05, "isotope": "181Ta", "quadrupole_coupling_size_MHz": 1968, "highest_NQR_line_MHz": 422}, "Ta6": {"Vzz_1e21_V_per_m2": -16.9, "asymmetry": 0.18, "isotope": "181Ta", "quadrupole_coupling_size_MHz": 1294, "highest_NQR_line_MHz": 276}, "Nb": {"Vzz_1e21_V_per_m2": 7.86, "asymmetry": 0.06, "Vzz_axis": "along b", "isotope": "93Nb", "quadrupole_coupling_size_MHz": 60.8, "highest_NQR_line_MHz": 10.1}, "O1": {"Vzz_1e21_V_per_m2": 6.54, "asymmetry": 0.48, "isotope": "17O", "quadrupole_coupling_size_MHz": 4.05, "highest_NQR_line_MHz": 1.17}, "O2": {"Vzz_1e21_V_per_m2": -1.79, "asymmetry": 0.81, "isotope": "17O", "quadrupole_coupling_size_MHz": 1.11, "highest_NQR_line_MHz": 0.302}, "O3": {"Vzz_1e21_V_per_m2": 2.28, "asymmetry": 0.55, "isotope": "17O", "quadrupole_coupling_size_MHz": 1.41, "highest_NQR_line_MHz": 0.403}, "O4": {"Vzz_1e21_V_per_m2": -2.21, "asymmetry": 0.35, "isotope": "17O", "quadrupole_coupling_size_MHz": 1.37, "highest_NQR_line_MHz": 0.402}, "O5": {"Vzz_1e21_V_per_m2": -3.71, "asymmetry": 0.99, "isotope": "17O", "quadrupole_coupling_size_MHz": 2.29, "highest_NQR_line_MHz": 0.608}, "O6": {"Vzz_1e21_V_per_m2": 2.42, "asymmetry": 0.44, "isotope": "17O", "quadrupole_coupling_size_MHz": 1.5, "highest_NQR_line_MHz": 0.434}, "O7": {"Vzz_1e21_V_per_m2": 3.49, "asymmetry": 0.09, "isotope": "17O", "quadrupole_coupling_size_MHz": 2.16, "highest_NQR_line_MHz": 0.646}, "O8": {"Vzz_1e21_V_per_m2": -3.66, "asymmetry": 0.95, "isotope": "17O", "quadrupole_coupling_size_MHz": 2.27, "highest_NQR_line_MHz": 0.604}, "O9": {"Vzz_1e21_V_per_m2": -1.22, "asymmetry": 0.7, "isotope": "17O", "quadrupole_coupling_size_MHz": 0.756, "highest_NQR_line_MHz": 0.21}, "O10": {"Vzz_1e21_V_per_m2": -1.83, "asymmetry": 0.78, "isotope": "17O", "quadrupole_coupling_size_MHz": 1.13, "highest_NQR_line_MHz": 0.31}, "O11": {"Vzz_1e21_V_per_m2": -4.21, "asymmetry": 0.83, "isotope": "17O", "quadrupole_coupling_size_MHz": 2.61, "highest_NQR_line_MHz": 0.709}, "O12": {"Vzz_1e21_V_per_m2": -1.98, "asymmetry": 0.26, "isotope": "17O", "quadrupole_coupling_size_MHz": 1.22, "highest_NQR_line_MHz": 0.362}, "O13": {"Vzz_1e21_V_per_m2": -2.33, "asymmetry": 0.35, "isotope": "17O", "quadrupole_coupling_size_MHz": 1.44, "highest_NQR_line_MHz": 0.423}, "O14": {"Vzz_1e21_V_per_m2": 1.58, "asymmetry": 0.61, "isotope": "17O", "quadrupole_coupling_size_MHz": 0.981, "highest_NQR_line_MHz": 0.277}, "O15": {"Vzz_1e21_V_per_m2": -1.51, "asymmetry": 0.23, "isotope": "17O", "quadrupole_coupling_size_MHz": 0.932, "highest_NQR_line_MHz": 0.277}, "O16": {"Vzz_1e21_V_per_m2": 3.4, "asymmetry": 0.86, "isotope": "17O", "quadrupole_coupling_size_MHz": 2.1, "highest_NQR_line_MHz": 0.57}, "O17": {"Vzz_1e21_V_per_m2": -3.96, "asymmetry": 0.91, "isotope": "17O", "quadrupole_coupling_size_MHz": 2.45, "highest_NQR_line_MHz": 0.658}}}, "ground_state": {"method": "r²SCAN", "program": "dft", "energy_above_hull_meV_per_atom": 25, "magnetic_order": "ferromagnetic", "kind_of_order_is_decided_in_this_method": false}, "notes_on_the_results": {"notes": ["By Löwdin's projections, Nb's d orbitals hold 3.08 electrons, and dxy + dx²−y² − (dxz + dyz)/2 − dz² is +0.07, with z along the axis of Vzz. These counts move charge from anions to cations, so they compare only between sites with like neighbours, and to about 0.03 electron. A positive imbalance makes Vzz more positive, but uneven p orbitals, which aren't counted, often outweigh it.", "At Ta1, Ta2, Ta3, Ta4, Ta5, Ta6, O1, O2, O3, O4, O5, O6, O7, O8, O9, O10, O11, O12, O13, O14, O15, O16 and O17, a coarser mesh of k-points may change the gradient by up to a quarter, or by 0.04 × 10²¹ V/m² where it is small.", "Where the asymmetry is near 1, Vzz's sign and axis say little.", "The remaining notes are on the crystal's structure and ground state.", "The magnetic order is undecided, since the lowest states are too close to rank with confidence.", "The ground state's Fermi level lies about 0.4 eV below a gap of about 2.8 eV, with 1 hole between them for every 46 atoms. A functional without exact exchange, or a high symmetry, can spread out a carrier that the real crystal traps."]}, "run_times": {"this_property": ["r²SCAN single point with electric field gradients, 2 runs (46 atoms, spin-polarised): 3.4 min (96 k-points) and 6.0 min (180 k-points) on 16 vCPUs (AMD EPYC).", "r²SCAN single point (46 atoms, 300 k-points, spin-polarised): 15 min on 16 vCPUs (AMD EPYC).", "Together these used 6.4 vCPU-hours."]}}